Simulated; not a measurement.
{"step": "Ta(NH2)Br5* → TaBr5* + NH2*", "face": "ε-TaN(10-11)", "about": "Part of a network of reactions for the thermal atomic layer deposition of TaN on itself. The slab was cut from the crystal at rev-vdW-DF2's lattice (a = 5.210, c = 2.913 Å), and is 9.2 Å thick, with its lowest 58% of atoms held and N outermost. In rev-vdW-DF2 it had the lowest surface energy of 12 endings with the film's own formula, of 4 low-index faces that aren't polar, each in its smallest cell. In rev-vdW-DF2's tests of this slab with Cl, CO and an adatom, a finer k-mesh than the energies' moved an energy of adsorption by up to 0.02 eV (0.7%), a wider cell (where the site was the same) by 0.006 eV (0.3%), and more held layers by 0.03 eV (1.1%), where the percentages are of those energies' mean size. Vibrations are taken on a rigid slab, so by the reduced mass the stretch of a bond to one of its N, other than H's, can be a quarter or more too low. The film is taken to be this form of the crystal, though it may grow in another, or be amorphous.", "method": "Plane-wave PAW DFT in our DFT code. rev-vdW-DF2 made the structures and vibrations, from starts that learned potentials proposed, and r²SCAN+rVV10, optB88-vdW and RPBE are single points on those structures. optB88-vdW is close kin to rev-vdW-DF2, so their agreement shows little, and RPBE has no dispersion, so it binds large fragments too weakly. A star marks what is adsorbed. Each fragment is alone in its cell on a clean face, where a film that grows is crowded and rough. Energies are electronic, with no zero-point energy unless they say so. The slab is Ta48N48, with its lowest 56 atoms held, in a cell of 1.12 nm² by 27.5 Å, with a dipole correction. Its k-mesh is 2×2 shifted for structures and 3×3 shifted for energies, which are extrapolated from a Gaussian smearing of 0.2 eV. Each energy had a search for lower electronic states. rev-vdW-DF2's also tested for a magnet, and the other methods have spin only where it found one. Wavenumbers are with the slab held still, so by the reduced mass the stretch of a bond to one of its atoms is too low, by up to about half where that atom is much the lighter. Reactants and products are each at their lowest found, and apart, from runs that aren't among those timed here. For a metal complex that any cycle doses, a whole silane, H2, O2, O3 and N2O, that is only among the forms in which it lands from the gas. Atoms count as bonded within 1.22 times the sum of their covalent radii plus 0.1 Å, and hollows of different stacking aren't told apart.", "search": "The learned potential PET-MAD began 18 scans and 40 guesses with the bonds half made, and refined the lowest, which it also tried at 24 other places. Another learned potential climbed from 32 copies of the lowest tops. A second search began from a low pose of Ta(NH2)Br5* that DFT had relaxed. DFT tried 8 of the lowest paths, and a lower one may exist. Moves between sites and conformers are taken to be faster than the step. One calculator jumped between all these structures, which is the likely cause of any warning on its trajectory's energy.", "known_errors": ["Against 15 barriers of small molecules on Ru, Rh, Ir and NiAl, derived from measurements (three are those of functionals that match molecular beams, one of them RPBE), the mean absolute error was 0.41 eV (46% of the mean size) in rev-vdW-DF2, 0.50 (55%) in r²SCAN+rVV10, 0.35 (39%) in optB88-vdW and 0.16 (18%) in RPBE. On average rev-vdW-DF2 put the 7 from the gas 0.56 eV (77%) too low, the 5 splittings on the surface 0.29 eV (31%) too low and the 3 recombinations 0.28 eV (22%) too high. In rev-vdW-DF2, 29 differences between them of over 0.2 eV (0.87 on average) were 58% off, and 86% had the right sign. So rev-vdW-DF2 missed our pass mark (0.2 eV and 25%, with differences under 50% off and 85% right in sign). RPBE met it. Trends between faces are barely tested. No measured case had a halogen, a precursor or a large ligand, or was on Mo or a silicide.", "In all 26 whole reactions that were checked against tabulated enthalpies (of metal halides, carbonyls and RuO₄), all four methods put the way from the gaseous precursor to the film too far uphill, by a mean 1.6 to 1.9 eV a molecule (47% to 57% of the mean size). Their spread doesn't show this error, and how it's shared among the steps is unknown.", "A random 162 steps were searched again on PET-MAD alone, about three times as hard and from another seed. In rev-vdW-DF2 its top was over 0.1 eV lower (about 14% of a typical barrier) in 24, and that much higher in 11. Only 10 of the lower ones were converged saddles that lead to the products, and those were at most 0.5 eV lower.", "As a test of the program alone, VASP made r²SCAN+rVV10 single points on the same structures for 1099 steps of smaller fragments without spin. Its barriers differed from our DFT code's by a mean 0.004 eV (0.6% of their mean size), and by at most 0.03."], "outcome": "On the lowest proposed path DFT couldn't converge this step's saddle, so the barrier is only an estimate, which may be too high or too low. The top is no stationary point: DFT relaxed it with its reacting coordinates held where PET-MAD's path was highest, and with springs on any other bond within the adsorbate that was about to part. Its distances from the slab were held too, as a first relaxation slid away from that point or was otherwise unsound. ", "in_rev-vdW-DF2": {"apart": {"Ta(NH2)Br5*": "Br to 1 Ta; Br to 2 Ta (×2)", "NH2*": "N to 2 Ta"}, "at_the_top": {"bonds_to_the_slab_Å": {"Ta1–Ta(s)": [3.19], "Br3–Ta(s)": [2.5], "Br4–Ta(s)": [2.65, 3.17], "Br5–Ta(s)": [2.59, 3.11, 3.26]}, "own_bonds_Å": {"Ta1–Br2": 2.46, "Ta1–Br3": 3.13, "Ta1–Br4": 2.92, "Ta1–Br5": 3.15, "Ta1–Br6": 2.5, "Ta1–N7": 1.95, "N7–H8": 1.03, "N7–H9": 1.02}, "bader_charge_e": -1.19, "bader_charges_e": {"Ta1": 1.81, "Br2": -0.46, "Br3": -0.55, "Br4": -0.58, "Br5": -0.58, "Br6": -0.45, "N7": -1.17, "H8": 0.4, "H9": 0.4}, "work_function_eV": {"clean": 4.28, "with_it": 4.68}, "d_band_centre_of_the_bonded_atoms_when_clean_eV": 0.89, "largest_move_of_a_slab_atom_Å": 0.19, "wavenumbers_cm-1": "68i 51i 16i 21 34 43 49 61 70 79 83 99 102 156 164 171 203 216 236 301 330 595 636 646 1480 3317 3462"}}, "notes": ["TaBr5* has no energy, as it relaxed to TaBr3* + 2 Br*.", "Past the top further bonds part, to give TaBr3* + NH2* + 2 Br*, so the path doesn't end at the equation's products, and any backward rate follows only from detailed balance."], "run_times": ["a search for a fragment's poses with the learned potential PET-MAD (105 atoms): 924 s on 16 vCPUs (Intel Xeon).", "a search for a step's saddles with the learned potential PET-MAD, 2 runs (105 atoms): 1,611 to 3,568 s each on 16 vCPUs (Intel Xeon).", "rev-vdW-DF2 search for a saddle and its ends in our DFT code, with the learned potential PET-MAD choosing the steps, 4 runs (105 atoms): 2,105 to 33,621 s each on 16 vCPUs (AMD EPYC, Intel Xeon).", "rev-vdW-DF2 relaxation of a slab in our DFT code (96 atoms): 72 s on 16 vCPUs (AMD EPYC).", "rev-vdW-DF2 single point on a slab in our DFT code, with a search for lower electronic states, 3 runs (96 to 105 atoms): 88 to 687 s each on 16 vCPUs (AMD EPYC, Intel Xeon).", "r²SCAN+rVV10 single point on a slab in our DFT code, with a search for lower electronic states, 2 runs (96 to 105 atoms): 280 to 331 s each on 16 vCPUs (AMD EPYC).", "optB88-vdW single point on a slab in our DFT code, with a search for lower electronic states, 2 runs (96 to 105 atoms): 127 to 378 s each on 16 vCPUs (Intel Xeon).", "RPBE single point on a slab in our DFT code, with a search for lower electronic states, 2 runs (96 to 105 atoms): 103 to 136 s each on 16 vCPUs (Intel Xeon).", "searches for saddles and their ends with a learned potential, and not DFT (105 atoms): 54 s on one shared H100.", "rev-vdW-DF2 relaxation of a held top in our DFT code, with the learned potential PET-MAD choosing the steps, 2 runs (105 atoms): 301 to 753 s each on 16 vCPUs (Intel Xeon).", "rev-vdW-DF2 force constants of an adsorbate by finite differences in our DFT code, 2 runs (105 atoms): 681 to 815 s each on 16 vCPUs (AMD EPYC)."]}